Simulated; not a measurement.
{"fragment": "CH2NH", "formula": "CH3N", "face": "Co(0001)", "about": "Part of a network of reactions for the thermal atomic layer deposition of Co on itself. The slab was cut from the crystal at rev-vdW-DF2's lattice (a = 2.478, c = 4.003 Å), and is 6.0 Å thick, with its lowest 50% of atoms held. It's a magnet in rev-vdW-DF2, with up to 1.7 μB on an atom, and the learned potentials that proposed its structures take no spin. In rev-vdW-DF2's tests of this slab with Cl, CO and an adatom, a finer k-mesh than the energies' moved an energy of adsorption by up to 0.02 eV (1.2%), a wider cell (where the site was the same) by 0.01 eV (0.7%), and more held layers by 0.02 eV (0.9%), where the percentages are of those energies' mean size. r²SCAN+rVV10 makes the clean slab a stronger magnet than rev-vdW-DF2 does (1.80 μB an atom against 1.67), and can stand apart on it: counted from CH₄ and H₂, it puts a C atom 0.67 eV higher, against at most 0.13 on the pure metals without spin.", "method": "Plane-wave PAW DFT. rev-vdW-DF2 made the structures and vibrations, from starts that learned potentials proposed, and r²SCAN+rVV10, optB88-vdW and RPBE are single points on those structures. optB88-vdW is close kin to rev-vdW-DF2, so their agreement shows little, and RPBE has no dispersion, so it binds large fragments too weakly. A star marks what is adsorbed. Each fragment is alone in its cell on a clean face, where a film that grows is crowded and rough. Energies are electronic, with no zero-point energy unless they say so. The slab is Co64, with its lowest 32 atoms held, in a cell of 0.85 nm² by 22.5 Å, with a dipole correction. Its k-mesh is 2×2 shifted for structures and 3×3 shifted for energies, which are extrapolated from a Gaussian smearing of 0.2 eV. Each energy had a search for lower electronic states. rev-vdW-DF2's also tested for a magnet, and the other methods have spin only where it found one. Free molecules and solids were relaxed in rev-vdW-DF2 too, in cells and meshes of their own, and each method has one cutoff for them and the slab. Atoms count as bonded within 1.22 times the sum of their covalent radii plus 0.1 Å, and hollows of different stacking aren't told apart. Wavenumbers are with the slab held still, so by the reduced mass the stretch of a bond to one of its atoms is too low, by up to about half where that atom is much the lighter.", "search": "The learned potential PET-MAD relaxed 40 starts, which were made by docking it at random sites. It then tried 16 changes to the lowest. Another learned potential relaxed 96 more starts. DFT relaxed 4 of the proposed structures.", "known_errors": ["Against 9 binding energies of H, O and small molecules on Ru, Rh and Ir, derived from measurements, the mean absolute error was 0.33 eV (29% of the mean size) in rev-vdW-DF2, 0.49 (43%) in r²SCAN+rVV10, 0.33 (29%) in optB88-vdW and 0.29 (25%) in RPBE. In rev-vdW-DF2, all of them were too strong. RPBE's error is mostly that of NH₃ and two alkanes, which it binds too weakly or not at all. In rev-vdW-DF2, 7 differences between them of over 0.2 eV (0.61 on average) were 25% off, and 100% had the right sign. So rev-vdW-DF2 missed our pass mark (0.2 eV and 25%, with differences under 50% off and 85% right in sign). Trends between faces are barely tested. No measured case had a halogen, a precursor or a large ligand, or was on Mo or a compound.", "A random 75 early fragments were searched again, about three times as hard and from another seed. In rev-vdW-DF2 that found a state over 0.1 eV lower (3% of a mean formation energy) in 6 of them, by at most 0.8 eV. The larger ones among them had had about 50 to 65 starts on PET-MAD, where later ones have 112."], "adsorption_energy_eV": {"reaction": "CH2NH(g) → CH2NH*", "rev-vdW-DF2": -1.53, "r²SCAN+rVV10": -1.7, "optB88-vdW": -1.41, "RPBE": -0.56, "range": "1.14 eV, 88% of their mean size (0.29 eV without RPBE)", "signs": "agree"}, "formation_energy_eV": {"reaction": "CH4(g) + NH3(g) → CH2NH* + 2 H2(g)", "rev-vdW-DF2": 0.87, "r²SCAN+rVV10": 0.98, "optB88-vdW": 0.93, "RPBE": 1.89, "range": "1.02 eV, 87% of their mean size (0.11 eV without RPBE)", "signs": "agree"}, "desorption": {"about": "Whole, by detailed balance with an ideal gas, assuming that every collision sticks with no barrier, on 15 sites a nm². It may react sooner. The adsorbate's atoms vibrate harmonically on a rigid slab, with imaginary modes and those under 50 cm⁻¹ raised to that, which understates the entropy of what is loosely bound.", "°C": [200, 300, 400], "rev-vdW-DF2_zero_point_change_on_adsorbing_eV": 0.03, "free_energy_of_adsorption_at_10_Pa_eV": {"rev-vdW-DF2": [-0.24, 0.03, 0.3], "r²SCAN+rVV10": [-0.41, -0.14, 0.13], "optB88-vdW": [-0.11, 0.15, 0.42], "RPBE": [0.73, 1.0, 1.26]}, "log10_rate_constant_per_s": {"rev-vdW-DF2": [1.7, 4.4, 6.3], "r²SCAN+rVV10": [-0.2, 2.9, 5.0], "optB88-vdW": [3.0, 5.5, 7.2], "RPBE": [12.0, 12.9, 13.6], "range": [12.2, 10.0, 8.6], "range_without_RPBE": [3.2, 2.6, 2.2]}}, "in_rev-vdW-DF2": {"bonded": "C to 2 Co; H to 1 Co; N to 2 Co", "bonds_to_the_slab_Å": {"C1–Co(s)": [2.06, 2.12], "H3–Co(s)": [1.79], "N4–Co(s)": [1.95, 1.99]}, "own_bonds_Å": {"C1–H2": 1.1, "C1–H3": 1.15, "C1–N4": 1.4, "N4–H5": 1.02}, "bader_charge_e": -0.49, "bader_charges_e": {"C1": 0.13, "H2": 0.06, "H3": 0.02, "N4": -1.08, "H5": 0.38}, "work_function_eV": {"clean": 5.21, "with_it": 4.46}, "d_band_centre_of_the_bonded_atoms_when_clean_eV": -1.39, "moment_of_the_cell_μB": {"clean": 106.89, "with_it": 105.89}, "largest_move_of_a_slab_atom_Å": 0.12, "wavenumbers_cm-1": "163 223 272 364 440 647 734 970 1049 1125 1235 1419 2365 2998 3364", "poses_and_their_eV_above_it_on_the_structures_mesh": [["C to 2 Co; H to 1 Co; N to 2 Co", 0.0], ["C to 2 Co; H to 1 Co; N to 2 Co", 0.04], ["C to 1 Co; N to 2 Co", 0.2], ["N to 1 Co", 0.41]], "structure_Å": "C1 0.00 0.00 1.74; H2 -0.32 -0.71 2.51; H3 1.15 0.13 1.80; N4 -0.69 1.21 1.62; H5 -1.43 1.39 2.31; Co(s) -1.27 0.04 0.12; Co(s) 1.23 -0.01 0.02; Co(s) -0.07 2.25 0.09"}, "run_times": ["a search for a fragment's poses with the learned potential PET-MAD (69 atoms): 97 s on 16 vCPUs (AMD EPYC).", "relaxations with a learned potential, and not DFT (69 atoms): 9 s on one shared H100.", "rev-vdW-DF2 relaxation of a slab, 5 runs (64 to 69 atoms): 82 to 207 s each on 16 vCPUs (AMD EPYC, Intel Xeon).", "rev-vdW-DF2 single point on a slab, with a search for lower electronic states, 3 runs (64 to 69 atoms): 138 to 294 s each on 16 vCPUs (Intel Xeon).", "r²SCAN+rVV10 single point on a slab, with a search for lower electronic states, 2 runs (64 to 69 atoms): 241 to 1,189 s each on 16 vCPUs (AMD EPYC, Intel Xeon).", "optB88-vdW single point on a slab, with a search for lower electronic states, 2 runs (64 to 69 atoms): 226 to 277 s each on 16 vCPUs (Intel Xeon).", "RPBE single point on a slab, with a search for lower electronic states, 2 runs (64 to 69 atoms): 124 to 284 s each on 16 vCPUs (AMD EPYC, Intel Xeon).", "rev-vdW-DF2 force constants of an adsorbate by finite differences in the DFT code (69 atoms): 606 s on 16 vCPUs (AMD EPYC)."]}